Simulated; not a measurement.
{"formula": "LaBi2O4F", "space_group": "P4/mmm", "property": "dielectric response", "method": {"name": "r²SCAN perturbation theory, at 0 K", "program": "dft", "known_error": "In our tests of r²SCAN on salts of Pb or Bi, without spin–orbit coupling, no electronic permittivity under 10 was compared with a measurement."}, "notes": ["The indices and the reflectance, at normal incidence, hold well below the gap and above the vibrations, and the polarisability is by Clausius and Mossotti's relation. A single permittivity is a mean over directions, and the single index and the reflectance follow from the mean electronic permittivity. The principal indices are listed lowest first, and the birefringence is their spread.", "Tensors have x along a and y in the plane of a and b, and a Born tensor is that of the atom at its site's listed position, with a row for each direction of the field.", "The listed frequencies are harmonic, at Γ and transverse, with each degenerate set given once, and a negative one is imaginary. Stability away from Γ wasn't calculated.", "The remaining notes are on the crystal's structure and ground state.", "The gap in r²SCAN is typically 20 to 30% too narrow, by our tests.", "With spin–orbit coupling a gap in r²SCAN is usually too narrow, so it needn't be nearer the real one than the gap without."], "caution": "Some of these results are doubtful; see the notes after them.", "structure": {"cell": {"a": 3.895, "c": 8.767}, "sites": [["La", "1a", 0, 0, 0], ["Bi", "2h", 0.5, 0.5, 0.2995], ["O", "4i", 0, 0.5, 0.1755], ["F", "1b", 0, 0, 0.5]], "relaxed_in": "r²SCAN", "starting_structure": "a calculated one from the Open Quantum Materials Database"}, "values": {"static_permittivity": null, "electronic_permittivity": 4.89, "ionic_permittivity": null, "refractive_index": 2.21, "principal_refractive_indices": [2.172, 2.23, 2.23], "birefringence": 0.058, "reflectance_below_the_gap": 0.142, "electronic_polarisability_Å3_per_formula_unit": 17.9, "static_permittivity_tensor": null, "electronic_permittivity_tensor": [[4.97, 0, 0], [0, 4.97, 0], [0, 0, 4.72]], "born_charges_e": [{"site": "La", "mean": 4.27, "tensor": [[3.76, 0, 0], [0, 3.76, 0], [0, 0, 5.3]]}, {"site": "Bi", "mean": 4.02, "tensor": [[4.83, 0, 0], [0, 4.83, 0], [0, 0, 2.41]]}, {"site": "O", "mean": -2.65, "tensor": [[-3.68, 0, 0], [0, -2.15, 0], [0, 0, -2.11]]}, {"site": "F", "mean": -1.71, "tensor": [[-1.75, 0, 0], [0, -1.75, 0], [0, 0, -1.65]]}], "infrared_active_frequencies_cm-1": [-107, 76, 111, 211, 275, 437, 441], "permittivity_that_each_adds": null, "other_optical_frequencies_cm-1": [41, 129, 274, 316, 381, 448, 532], "highest_polar_longitudinal_frequency_cm-1": 539}, "ground_state": {"method": "r²SCAN", "program": "dft", "energy_above_hull_meV_per_atom": 89, "magnetic_order": "none"}, "notes_on_the_results": {"notes": ["The static permittivity is too unsure to count as a result. A vibration at Γ is imaginary, at 107i cm⁻¹, so in r²SCAN the crystal would distort, unless zero-point motion or heat holds it. The ions' response holds only at a minimum. Moving the atoms along the vibration at 107i cm⁻¹ would lower the space group to Amm2 or Pmm2, or further, depending on how its components are combined. From the electrons and the real vibrations alone, the static permittivity would be 16.2 in the plane of a and b and 33.3 along c, with a mean of 21.9. That leaves out a polar vibration that came out imaginary or at zero, so a real crystal's value may be far higher for a field along that vibration's dipole.", "The lowest optical vibration's kinetic energy is 92% F, and the highest one's 95% O.", "With so narrow a gap the electronic permittivity can be far off.", "The structure's symmetry forbids piezoelectricity."]}, "run_times": {"this_property": ["r²SCAN DFPT Γ-point phonons, permittivity and Born charges with their ground state (8 atoms, 100 k-points, further k-points of its own for the field's response): 31 s on 16 vCPUs (Intel Xeon)."]}}